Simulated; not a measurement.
{"formula": "Na2CePaS4", "space_group": "P2/m", "property": "relaxed structure and formation energy", "method": {"name": "r²SCAN", "program": "dft", "known_error": "On compounds of Pa to Cm in our tests, with or without rVV10, it missed over 50 measured formation enthalpies by 0.07 to 0.08 eV per atom and 147 volumes by 2.2% on average. Its competing phases and elements may have used any of our builds. Put on one zero, their energies agreed within 0.13 meV per atom in nine of ten, but about one magnetic run in fifty ended in another state."}, "notes": ["A learned potential took the relaxation's first steps, and DFT finished it. No distortion of lower symmetry was looked for, except any that an order of spins or orbitals brings, so the crystal may be unstable against one.", "The values with spin–orbit coupling rest on a further run, with no atom moved and the spins started along c. All the others leave it out. With Pa to Cm we haven't tested the coupling's effect on the formation energy against measurement, and it can differ much between functionals and between programs.", "The hull is built from a list of measured and predicted phases of these elements, in the same method. Most of those were relaxed by a learned potential and then loosely by DFT, which in a few left the potential's cell as it was.", "In our tests the cohesive energies of Th to Cm missed by up to 1 eV per atom.", "The states at the Fermi level are averaged over about 0.1 eV.", "A label such as Na1 counts that element's sites, in the structure's order.", "The formation energy is relative to bcc Na, fcc Ce, tetragonal Pa and orthorhombic S₈.", "Our list of phases has no other structure of this formula, so none was compared.", "Few compounds of Pa have been made, so a missing competing phase is likelier than usual.", "r²SCAN leaves the 4f electron of trivalent Ce at the Fermi level, which can make an insulator a metal. A partly filled 4f shell has several states in r²SCAN, and a calculation can end in one that is up to 0.1 eV per atom above the lowest.", "A partly filled 5f shell has several states in r²SCAN, and a calculation can end in one that is up to 0.1 eV per atom above the lowest, with another gap and another ranking of the magnetic orders.", "The moments on protactinium are the spins alone, without the orbital moment, which opposes the spin and is usually as large or larger. The real moments on protactinium, and their order, may be quite different, or they may vanish.", "Protactinium has no stable isotope, so this crystal is radioactive.", "r²SCAN puts the filled 5f levels of protactinium too high and the empty ones too low, which can close a gap.", "r²SCAN can give a metal moments that are too large, or that the real one lacks, and can choose the wrong order.", "The moment on Ce is the spin alone, without the orbital moment, which opposes the spin and is usually larger."], "caution": "Some of these results are doubtful; see the notes after them.", "values": {"formation_energy_eV_per_atom": -1.875, "energy_above_hull_meV_per_atom": 49, "cohesive_energy_eV_per_atom": 4.91, "band_gap_eV": 0.0, "states_at_fermi_level_per_eV_per_atom": 0.32, "unenhanced_sommerfeld_coefficient_mJ_per_K2_per_mol_of_atoms": 0.76, "density_g_per_cm3": 4.69, "volume_Å3_per_atom": 24.13, "magnetic_order": "antiferromagnetic", "kind_of_order_is_decided_in_this_method": false, "net_moment_μB_per_formula_unit": 0.0, "formation_energy_with_spin_orbit_eV_per_atom": -1.869, "band_gap_with_spin_orbit_eV": 0.0, "states_at_fermi_level_with_spin_orbit_per_eV_per_atom": 0.39, "dimensions_of_bonding": 3, "is_polar": false, "nearest_neighbours_Å": {"Pa–S": 2.8, "Ce–S": 2.87, "Na–S": 2.91}, "neighbours": {"Na1": "6 S (4 at 2.96 and 2 at 3.00 Å) [NaS₆ octahedron, angles 87 to 93°]", "Na2": "6 S (4 at 2.91 and 2 at 2.92 Å) [NaS₆ octahedron, angles 87 to 93°]", "Ce": "6 S (4 at 2.87 and 2 at 2.88 Å) [CeS₆ octahedron, angles 86 to 94°]", "Pa": "6 S (2 at 2.80 and 4 at 2.81 Å) [PaS₆ octahedron]", "S1": "1 Pa at 2.80 Å, 2 Ce at 2.87 Å and 3 Na (2 at 2.91 and 1 at 3.00 Å)", "S2": "2 Pa at 2.81 Å, 1 Ce at 2.88 Å and 3 Na (1 at 2.92 and 2 at 2.96 Å)"}, "lowest_mixture_of_other_formulas": [{"formula": "NaCeS2", "space_group": "R-3m", "share_of_atoms": 0.5, "formation_energy_eV_per_atom": -2.094, "structure_is_from": "the Materials Project"}, {"formula": "Na2PaS3", "space_group": "C2/m", "share_of_atoms": 0.375, "formation_energy_eV_per_atom": -1.759, "structure_is_by_analogy": true}, {"formula": "PaS", "space_group": "Fm-3m", "share_of_atoms": 0.125, "formation_energy_eV_per_atom": -1.733, "structure_is_by_analogy": true}], "energy_above_that_mixture_meV_per_atom": 49}, "structure": {"cell": {"a": 7.122, "b": 4.059, "c": 7.082, "beta": 109.43}, "sites": [["Na", "1a", 0, 0, 0], ["Na", "1e", 0.5, 0.5, 0], ["Ce", "1f", 0, 0.5, 0.5], ["Pa", "1g", 0.5, 0, 0.5], ["S", "2m", 0.2547, 0, 0.7378], ["S", "2n", 0.2611, 0.5, 0.2645]], "relaxed_in": "r²SCAN", "before_relaxation": {"source": "a calculated one from the Alexandria database", "space_group": "P2/m", "cell": {"a": 6.999, "b": 4.011, "c": 7.147, "beta": 108.82}, "sites": [["Na", "1a", 0, 0, 0], ["Na", "1e", 0.5, 0.5, 0], ["Ce", "1f", 0, 0.5, 0.5], ["Pa", "1g", 0.5, 0, 0.5], ["S", "2m", 0.255, 0, 0.7355], ["S", "2n", 0.2633, 0.5, 0.2667]]}}, "notes_on_the_results": {"notes": ["Through its 6 S, Na1 shares edges with 6 Na, 4 Ce and 2 Pa, and corners with 6 Pa. Through its 6 S, Na2 shares edges with 6 Na, 2 Ce and 4 Pa, and corners with 6 Ce. Through its 6 S, Ce shares edges with 6 Na, 2 Ce and 4 Pa, and corners with 6 Na. Through its 6 S, Pa shares edges with 6 Na, 4 Ce and 2 Pa, and corners with 6 Na.", "The magnetic order is undecided, since the lowest states are too close to rank with confidence."]}, "run_times": {"relaxation_and_ground_state": ["The learned potential PET-MAD, first guess at the structure, which DFT may not use (8 atoms): 12 s on 4 vCPUs (AMD EPYC).", "r²SCAN single point (8 atoms, 54 k-points, spin-polarised): 77 s on 4 vCPUs (Intel Xeon).", "r²SCAN single point, 21 runs (spin-polarised): from 22 s (8 atoms, 250 k-points, light settings) to 3.1 min (32 atoms, 64 k-points, light settings) on 16 vCPUs, summing to 27 min.", "r²SCAN relaxation, 3 runs (spin-polarised): from 1.9 min (8 atoms, 224 k-points, 4 steps) to 8.5 min (16 atoms, 120 k-points, 5 steps) on 16 vCPUs (Intel Xeon), summing to 14 min.", "r²SCAN single point (8 atoms, 240 k-points, light settings): 19 s on 4 vCPUs (Intel Xeon).", "r²SCAN single point, 4 runs (spin-polarised, light settings): from 11 s (16 atoms, 5×5×5 k-mesh) to 60 s (32 atoms, 72 k-points) on 16 vCPUs, summing to 1.7 min.", "r²SCAN single point with band energies (16 atoms, 216 k-points, bands at 154 k-points, spin-polarised): 4.8 min on 16 vCPUs (Intel Xeon).", "r²SCAN single point with density of states (16 atoms, 48 k-points, 384-point k-mesh for the density of states, spin-polarised): 2.0 min on 16 vCPUs (Intel Xeon).", "r²SCAN+SOC single point with density of states (16 atoms, 48 k-points, 384-point k-mesh for the density of states): 12 min on 16 vCPUs (Intel Xeon).", "Together these used 17 vCPU-hours."]}}